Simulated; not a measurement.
{"formula": "BaIn2O4", "space_group": "P2_1/c", "property": "point defect", "of": {"defect": "Mg on In's site", "site": ["In", "4e", 0.0821, 0.2433, 0.1864]}, "method": {"name": "HSE06 supercell at one k-point, with the atoms relaxed from where r²SCAN left them after a search in PBEsol, and corrected for its size, with r²SCAN's changes of energy in a larger supercell of 224 atoms", "program": "VASP 6.6.1, with our DFT code for the band gap and the permittivities, and pydefect 0.10.1 for the correction", "known_error": "Only two deep acceptors' levels were checked, which were 0.06 and 0.13 eV deeper than measured; those tests had no larger supercell and no relaxation in the hybrid."}, "notes": ["This Mg has no valence electron left to give once the defect's charge is −1, so at +1 the further holes are on the host's atoms. Only the nearest neighbours are listed, so longer bonds may be left out. An element's sites are numbered in the order in which the structure lists them.", "The remaining notes are on the crystal's structure and ground state.", "The gap of an oxide of Zn, Cd, In or tetravalent Sn in r²SCAN is often half the real one."], "caution": "Some of these results are doubtful; see the notes after them.", "structure": {"cell": {"a": 10.424, "b": 5.847, "c": 14.478, "beta": 110.06}, "sites": [["Ba", "4e", 0.0799, 0.2438, 0.4384], ["Ba", "4e", 0.2461, 0.7436, 0.3092], ["In", "4e", 0.0821, 0.2433, 0.1864], ["In", "4e", 0.2729, 0.7496, 0.5701], ["In", "4e", 0.3784, 0.2457, 0.6929], ["In", "4e", 0.4445, 0.2462, 0.4462], ["O", "4e", 0.0089, 0.0175, 0.2677], ["O", "4e", 0.0914, 0.6948, 0.4463], ["O", "4e", 0.1881, 0.0419, 0.6149], ["O", "4e", 0.2155, 0.5069, 0.6543], ["O", "4e", 0.2833, 0.2025, 0.8168], ["O", "4e", 0.367, 0.5755, 0.9803], ["O", "4e", 0.419, 0.0523, 0.065], ["O", "4e", 0.4614, 0.5958, 0.1917]], "relaxed_in": "r²SCAN", "starting_structure": "a calculated one from the Materials Project"}, "values": {"host_band_gap_eV": 2.78, "stable_charges": [2, 1, -1], "further_charges_may_be_stable": true, "transition_levels": [{"charges": "+2/+1", "above_valence_band_eV": 0.44, "below_conduction_band_eV": 2.33}, {"charges": "+1/-1", "above_valence_band_eV": 0.82, "below_conduction_band_eV": 1.96}]}, "ground_state": {"method": "r²SCAN", "program": "our DFT code", "energy_above_hull_meV_per_atom": 20, "magnetic_order": "none"}, "notes_on_the_results": {"notes": ["Charges from +3 to −1 were calculated, in a supercell of 112 atoms whose images lie 11.7 Å apart. There, at one mean-value k-point, away from Γ, VASP relaxed 133 defect structures with PBEsol, and then, with r²SCAN, the best at each charge that the defect held. A relaxation stops, often at its first step in the second functional, once it is predicted to gain under 4 meV more in the first or 8 meV in the second, and that gain is counted. One that runs out of steps may have up to 50 meV left. The size correction (after Kumagai and Oba) uses a static permittivity of 16 to 33 by axis. Each of three sites of In had its own search through the charges. The numbers here are for the site In1, on which the defect costs least in r²SCAN, to within 0.05 eV, at a charge of 0. Of the four sites that In has, only three were calculated.", "VASP then relaxed the perfect cell and six of the defect's structures in HSE06, on the same lattice. The perfect cell's atoms moved by up to 0.03 Å, which gained 0.05 eV, and the defect's structures were given the same moves beforehand. The valence-band top is the perfect cell's highest level, moved by r²SCAN's step from its k-point to the true top. The gap of 2.78 eV is HSE06's by our DFT code on r²SCAN's structure, plus the 0.07 eV by which relaxing widened it at the cell's k-point.", "With r²SCAN, VASP also relaxed the states that are stable or nearly so in a larger supercell, of 224 atoms whose images lie 14.7 Å apart, and corrected them likewise. That changed their energies by +0.05 eV at +2, +0.05 eV at +1, −0.03 eV at 0 and +0.02 eV at −1. HSE06 wasn't run in that cell, and its energies at those charges are given the same changes.", "As the Fermi level rises through the gap, the defect's charge goes from +2 to +1, then −1. (+2/+1) lies 0.44 eV above the valence-band top and 2.33 eV below the conduction-band bottom. (+1/−1) lies 0.82 eV above the valence-band top and 1.96 eV below the conduction-band bottom. It takes more than one electron at once, but there the charge 0 lies 0.10 eV higher, so near that a negative U isn't shown.", "Counting from the valence-band top, the study from r²SCAN's energies, in HSE06's gap of 2.71 eV on r²SCAN's structure, has (+2/0) at 0.53 eV; (0/−1) at 0.95 eV.", "At a charge of −1, it has 6 O at 2.02 to 2.35 Å, where In had 6 O at 2.08 to 2.32 Å. At a charge of +1, it has 6 O at 2.00 to 2.19 Å, where In had 6 O at 2.08 to 2.32 Å, and lies 0.3 Å off the site, and one O atom has moved 1.1 Å off its site, and two O have formed a bond of 1.49 Å. At a charge of +2, with one unpaired electron and 65% of the atoms' spin on one O, it has 6 O at 1.98 to 2.09 Å, where In had 6 O at 2.08 to 2.32 Å, and lies 0.4 Å off the site, and one O atom has moved 1.3 Å off its site, and two O have formed a bond of 1.46 Å.", "At a charge of +3 the run of a structure that isn't among the stable ones in r²SCAN didn't finish soundly, and is left out.", "The defect's own relaxation in HSE06 gained 0.12 eV at +2, 0.08 eV at +1, 0.03 eV at 0 and 0.03 eV at −1.", "The following capture's numbers are only for information, and aren't settled, since one of its two states isn't counted as stable. At a charge of 0 the defect can capture an electron from the conduction-band bottom, which frees 2.06 eV. The atoms then move, by 3.1 amu^½ Å in mass-weighted distance, and give 1.08 eV to phonons, so the emission peaks at 0.98 eV. Of that relaxation, 0.30 eV is the correction for the cell's size, mostly for the ions' polarisation beyond it. The motion and its forces are only those within the cell. By the forces that set off that motion, the phonons' mean energy is 52 meV, and so the Huang–Rhys factor is 21. That makes the band 0.56 eV wide at half its height in the cold, and 0.64 eV at 300 K. The two states' parabolas cross 0.22 eV up, which is the classical barrier to capture without light. Any error in HSE06's gap passes into these energies. This capture is at the level (0/−1), 0.72 eV above the valence-band top and 2.06 eV below the conduction-band bottom. That isn't among the levels above, since the state at a charge of 0 misses being stable by 0.10 eV where it comes nearest. In that state, with one unpaired electron and 85% of the atoms' spin on two O, it has 6 O at 2.03 to 2.38 Å, where In had 6 O at 2.08 to 2.32 Å.", "The levels on the other sites are only for information, and are from r²SCAN's energies in the first supercell, counted from HSE06's valence-band top. On In2 it costs 0.02 eV more in mid-gap, and has (+1/0) at 0.77 eV; (0/−1) at 0.87 eV. On In4 it costs 0.01 eV more in mid-gap, and has (+1/0) unsettled at 0.46 eV; (0/−1) at 0.73 eV.", "HSE06 often makes so wide a gap too narrow, by a few tenths of an eV or, in the widest, by over 2 eV, so levels may lie further from one edge or both than is given, and one just inside the true gap may be missed.", "The remaining notes are on the crystal's structure and ground state.", "The crystal lies 20 meV per atom above another structure of this formula, one from OQMD in space group P2_1/m."]}, "run_times": {"this_property": ["Our DFT code, r²SCAN single point (56 atoms, 12 k-points): 59 s on 4 vCPUs (Intel Xeon Platinum 8124M).", "Our DFT code, HSE06 single point with band energies (56 atoms, 12 k-points, bands at 7 k-points): 13 min on 32 vCPUs (Intel Xeon).", "Our DFT code, r²SCAN single point with band energies (56 atoms, 30 k-points, bands at 4 k-points): 38 s on 4 vCPUs (Intel Xeon 6975P-C).", "Our DFT code, r²SCAN DFPT Γ-point phonons, permittivity and Born charges with their ground state (56 atoms, 18 k-points, further k-points of its own for the field's response): 10 min on 16 vCPUs (AMD EPYC).", "pydefect, finite-size charge corrections, 167 runs: 2 to 8 s each on 4 vCPUs, summing to 7.3 min.", "Its runs, timed or not, include those on the perfect crystal, and the semilocal search for the defect's structures."]}}